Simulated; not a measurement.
{"series": "Loss of tfac from M(tfac)2 as a radical, in the gas", "what_changes": "the central atom, M", "about": "These values are gathered from the members' own records, and the series may have further members that aren't given here. A pair of members is compared in the methods that have both. The methods disagree on it if two put it in opposite orders, each by more than any stated margin, and it's otherwise too close to tell if one is within that margin. Signs are counted likewise. A percentage is null where the mean size is within the margin. Agreement between methods doesn't show that they're right.", "quantities": [{"quantity": "the reaction's enthalpy at 298 K, in kJ/mol", "methods_and_checks": [{"for": ["Ca(tfac)2", "Sr(tfac)2", "Ba(tfac)2", "Zn(tfac)2", "Ge(tfac)2", "Sn(tfac)2"], "about": "Single points, in Gaussian bases, on PBE0-D3(BJ) structures, with shared vibrational and spin–orbit terms. CCSD(T) is in a triple-zeta basis, with MP2's correction to quadruple zeta. A member may never have been made. The check that follows covers only the members that are marked as within it. On 36 measured main-group bond enthalpies (nearly all to H, halogens or alkyls, and none of them to Ga or In), ωB97M-V is off by a mean of 10 kJ/mol (3.1%), and passes the marks that were set beforehand."}, {"for": ["Mn(tfac)2", "Fe(tfac)2", "Ru(tfac)2", "Co(tfac)2", "Ni(tfac)2", "Pd(tfac)2", "Pt(tfac)2", "Cu(tfac)2"], "about": "Single points, in Gaussian bases, on PBE0-D3(BJ) structures, with shared vibrational and spin–orbit terms. CCSD(T) is in a triple-zeta basis, with MP2's correction to quadruple zeta. A member may never have been made. The check that follows covers only the members that are marked as within it. On 30 measured transition metals' bond enthalpies (nearly all to F, Cl or methyl, and none of them to Zr or Hf), ωB97M-V is off by a mean of 18 kJ/mol (4.8%), and passes the marks that were set beforehand."}], "members": [{"member": "Ca(tfac)2", "ωB97M-V": 538.0, "PBE0-D3(BJ)": 522.1, "r²SCAN-D4": 526.7, "ωB97M(2)": 524.9, "CCSD(T)": 533.3}, {"member": "Sr(tfac)2", "ωB97M-V": 515.4, "PBE0-D3(BJ)": 499.4, "r²SCAN-D4": 502.2, "ωB97M(2)": 504.4, "CCSD(T)": 512.5}, {"member": "Ba(tfac)2", "ωB97M-V": 496.0, "PBE0-D3(BJ)": 470.9, "r²SCAN-D4": 463.3, "ωB97M(2)": 500.5, "CCSD(T)": 489.9}, {"member": "Mn(tfac)2", "ωB97M-V": 460.4, "PBE0-D3(BJ)": 443.7, "r²SCAN-D4": 441.3, "ωB97M(2)": 450.1}, {"member": "Fe(tfac)2", "note": "The methods disagree on the spin of Fe(tfac): the sextet is lower in PBE0-D3(BJ) and r²SCAN-D4 and ωB97M(2). Every value is for the quartet.", "ωB97M-V": 482.3, "PBE0-D3(BJ)": 500.1, "r²SCAN-D4": 507.6, "ωB97M(2)": 487.8}, {"member": "Ru(tfac)2", "note": "In ωB97M-V the quartet of Ru(tfac) is only 9 kJ/mol higher, which is too little to be sure of its spin.", "ωB97M-V": 434.8, "PBE0-D3(BJ)": 443.3, "r²SCAN-D4": 462.3, "ωB97M(2)": 450.5}, {"member": "Co(tfac)2", "ωB97M-V": 443.8, "PBE0-D3(BJ)": 446.2, "r²SCAN-D4": 436.7, "ωB97M(2)": 427.6}, {"member": "Ni(tfac)2", "note": "In ωB97M-V, Ni(tfac)2 is a mixture of spins (⟨S²⟩ is 0.24, against 0.00 for a pure singlet), and its energy isn't corrected for that. In ωB97M-V the triplet of Ni(tfac)2 is only 2 kJ/mol higher, which is too little to be sure of its spin. ", "ωB97M-V": 365.6, "PBE0-D3(BJ)": 363.8, "r²SCAN-D4": 399.5, "ωB97M(2)": 375.1, "CCSD(T)": 383.9}, {"member": "Pd(tfac)2", "note": "ωB97M-V's reaction energy is 31 kJ/mol below CCSD(T)'s 367 (both electronic), so the main value is unsure.", "ωB97M-V": 322.4, "PBE0-D3(BJ)": 335.3, "r²SCAN-D4": 370.6, "ωB97M(2)": 358.0, "CCSD(T)": 353.6}, {"member": "Pt(tfac)2", "ωB97M-V": 454.9, "PBE0-D3(BJ)": 464.9, "r²SCAN-D4": 483.9, "ωB97M(2)": 485.0, "CCSD(T)": 474.9}, {"member": "Cu(tfac)2", "ωB97M-V": 297.9, "PBE0-D3(BJ)": 310.7, "r²SCAN-D4": 338.2, "ωB97M(2)": 279.9}, {"member": "Zn(tfac)2", "ωB97M-V": 422.8, "PBE0-D3(BJ)": 413.6, "r²SCAN-D4": 416.3, "ωB97M(2)": 428.5, "CCSD(T)": 441.2}, {"member": "Ge(tfac)2", "ωB97M-V": 337.5, "PBE0-D3(BJ)": 318.4, "r²SCAN-D4": 323.1, "ωB97M(2)": 341.6, "CCSD(T)": 329.1}, {"member": "Sn(tfac)2", "ωB97M-V": 372.1, "PBE0-D3(BJ)": 355.7, "r²SCAN-D4": 364.9, "ωB97M(2)": 377.9, "CCSD(T)": 372.5}], "agreement": {"margin": 4.0, "all methods": {"on_each_member's_sign": {"agree": 14, "disagree": 0}, "on_each_pair's_order": {"agree": 76, "disagree": 10, "too_close_to_tell": 5}}, "PBE0-D3(BJ) against ωB97M-V": {"on_each_member's_sign": {"agree": 14, "disagree": 0}, "on_each_pair's_order": {"agree": 83, "disagree": 4, "too_close_to_tell": 4}, "mean_difference": -3.99, "mean_absolute_difference_as_percent_of_the_mean_size": 3.1, "mean_absolute_difference_in_changes_between_members_as_percent_of_their_mean_size": 19.2}, "r²SCAN-D4 against ωB97M-V": {"on_each_member's_sign": {"agree": 14, "disagree": 0}, "on_each_pair's_order": {"agree": 80, "disagree": 10, "too_close_to_tell": 1}, "mean_difference": 6.62, "mean_absolute_difference_as_percent_of_the_mean_size": 5.3, "mean_absolute_difference_in_changes_between_members_as_percent_of_their_mean_size": 33.9}, "ωB97M(2) against ωB97M-V": {"on_each_member's_sign": {"agree": 14, "disagree": 0}, "on_each_pair's_order": {"agree": 83, "disagree": 3, "too_close_to_tell": 5}, "mean_difference": 3.42, "mean_absolute_difference_as_percent_of_the_mean_size": 3.1, "mean_absolute_difference_in_changes_between_members_as_percent_of_their_mean_size": 21.1}, "CCSD(T) against ωB97M-V": {"on_each_member's_sign": {"agree": 9, "disagree": 0}, "on_each_pair's_order": {"agree": 34, "disagree": 2}, "mean_difference": 7.36, "mean_absolute_difference_as_percent_of_the_mean_size": 2.9, "mean_absolute_difference_in_changes_between_members_as_percent_of_their_mean_size": 17.5}}}]}